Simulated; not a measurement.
{"what": "The passage of one Ta atom through monolayer 1H-MoS₂ with a vacancy of one Mo and three of its S neighbours (cut from the upper face).", "series": ["Metals through monolayer 1H-MoS₂ with a vacancy of one Mo and three of its S neighbours (cut from the upper face) (the metal changes)", "Ta through openings in monolayer 1H-MoS₂ (the opening changes)"], "method": "Plane-wave PAW DFT in our DFT code, with a smooth cutoff about 450 eV, Gaussian smearing of 0.01 eV, a dipole correction and a search for lower electronic states at each minimum and top. Structures, and every value that names no other method, are from r²SCAN+rVV10 on Γ alone, at its own lattice constant. The values of HSE06+rVV10, rev-vdW-DF2, RPBE are single points at those structures, and not their own minima or saddles. HSE06's rVV10 has our DFT code's own fitted damping. RPBE has no dispersion. Each value under energies includes the change that r²SCAN+rVV10 gave on a Γ-centred 3×3 k-mesh. The periodic cell is neutral, with one guest, and the sheet free-standing, with no substrate, metal film or field. Energies are static, with no zero-point or thermal terms, and with collinear spin and no spin–orbit coupling.", "search": "The learned potential PET-MAD-S 1.6 proposed the structures: it dropped the atom on up to ten spots of each face (or of one, where they're alike) and put it at 16 random places in the sheet, all within 2.4 Å of the defect's middle, and relaxed 10 ways through, of which 1 had its minima relaxed in DFT. The minima and tops given here were then relaxed in r²SCAN+rVV10, with every atom free and the cell fixed, the tops by a climbing elastic band. The atom was also dropped into the widest channel, and straight over the potential's best landing, in r²SCAN+rVV10 itself. The path is the lowest over all those hops, which may be joined through copies by symmetry. Hops that looked far lower than the highest weren't climbed. No path was tried on which the atom stays behind in place of one of the sheet's, so a lower route may exist. The landings and the path were chosen on the coarser k-mesh. In choosing the deepest minimum, one more within 0.15 eV of the lowest was also compared on the finer one.", "lab_check": "The barriers are unchecked, as we found no measured one for a metal's passage through a known opening. Against related measurements, mostly on supported sheets or bulk crystals, r²SCAN+rVV10 missed two of our marks. Taking a top under the free atom's energy plus 0.3 eV as passable, it gave 4 of 5 reported outcomes (3 of them inferred with DFT's help), but not the only one that was blocked, Au at bilayer silica. For K on graphene it gave a binding 46% (0.46 eV) stronger, and a height just over 7% lower, than those on graphite, against marks of 25% and 7%. It met our marks on 6 bond lengths in graphene's holes (1.2% off on average; 4 are EXAFS fits of N-doped carbon powders) and on adatoms' sites and magnetism (5 of 6 right, but not Co's site).", "known_errors": "The search can miss a lower path or minimum. A second one, with other random starts and twice the effort, moved 5 of 58 random cases' barriers by over 0.1 eV: one down by 0.4 eV (53%), and four up by 8 to 14%. Another learned potential led DFT to a barrier over 0.1 eV lower in 2 of 27 (by 4 to 5%), and to such a deeper minimum in 1 of 28 (by 7% of its binding). Cells about twice as large moved 10 barriers by 0.05 eV on average (1.5% of their mean, but 45% of the smallest), and their binding energies by up to 7%, though the cases that depend most on the k-mesh weren't among them. In 4 cases VASP, on the same structures, differed by up to 0.02 eV in the barrier (at most 8%) and up to 0.13 eV in the binding energy (29% of that one).", "definitions": "A minimum counts if the guest has pulled none of the sheet's atoms from its place and lies within 3.2 Å of the defect's axis, or else only where no other was found. A landing is the lowest such one that an atom dropped from that side relaxed into, which can lie within the sheet, or at which the proposed paths stopped at over 2.1 Å from the middle on that side, if the way from there has the same top. A barrier is the path's top over that landing, so it leaves out the energy to get away again afterwards. The binding energy is the free atom's and the empty sheet's, less that of the deepest minimum that counts, which needn't lie on the path. A height is over the sheet's middle plane, as that lies about the atom. The solid metal is bcc Ta.", "empty_sheet": {"cell": "Mo26S51", "unstrained_lattice_constant_A": 3.172, "faces_are_alike": false, "widest_straight_channel_radius_to_the_nuclei_A": 1.73, "cell_moment_muB": {"r²SCAN+rVV10": 0.0, "HSE06+rVV10": 0.0, "rev-vdW-DF2": 0.0, "RPBE": 0.0}, "highest_filled_and_lowest_empty_level_from_the_upper_vacuum_eV": {"r²SCAN+rVV10": [-5.88, -4.88], "HSE06+rVV10": [-6.18, -4.74]}, "about": "This is the lowest form that was found from starts near the plain cut. One whose atoms have hopped to other sites could be lower.", "largest_move_as_the_opening_relaxed_A": 2.43, "rebuilt": "Its lowest form that was found, which is used here, has moved one S from a height of -1.6 to 0.8 Å."}, "free_atom_moment_muB": {"r²SCAN+rVV10": 3.0, "HSE06+rVV10": 3.0, "rev-vdW-DF2": 3.0, "RPBE": 3.0}, "outcome": "From above the atom relaxes as far as it does from below, so no barrier was found on the way in. What holds it back is the depth of its minimum. From below, another drop stopped further out, at a height of -3.0 Å and 5.7 eV higher in r²SCAN+rVV10, and the hop in from there wasn't climbed. In r²SCAN+rVV10 the opening holds the atom 6.8 eV more tightly than the perfect sheet does, so getting away costs more than passing.", "energies": {"barrier_from_above_eV": {"r²SCAN+rVV10": 0.0}, "barrier_from_below_eV": {"r²SCAN+rVV10": 0.0}, "binding_energy_eV": {"r²SCAN+rVV10": 9.92, "HSE06+rVV10": 10.02, "rev-vdW-DF2": 9.83, "RPBE": 9.02}, "deepest_minimum_over_the_solid_metal_eV": {"r²SCAN+rVV10": -1.61}, "deepest_minimum_over_an_adatom_on_the_perfect_sheet_eV": {"r²SCAN+rVV10": -6.8, "HSE06+rVV10": -7.1, "rev-vdW-DF2": -6.66, "RPBE": -6.71}}, "agreement": {"binding_energy": "The 4 functionals span 1.00 eV (10% of r²SCAN+rVV10's value), and agree on the sign."}, "landing_from_above": {"height_A": -0.18, "nearest_neighbours_A": {"S": [2.35, 2.35, 2.38], "Mo": [2.99, 2.99, 3.13, 3.13, 3.2, 3.2]}, "guest_hirshfeld_moment_muB": 0.07, "guest_bader_charge_e": 1.36, "largest_move_of_a_sheet_atom_A": 0.68, "cell_moment_muB": {"r²SCAN+rVV10": 1.0, "HSE06+rVV10": 1.0, "rev-vdW-DF2": 1.0, "RPBE": 1.0}, "highest_filled_and_lowest_empty_level_from_the_upper_vacuum_eV": {"r²SCAN+rVV10": [-6.01, -5.74], "HSE06+rVV10": [-6.3, -5.69]}}, "landing_from_below": {"height_A": -0.17, "nearest_neighbours_A": {"S": [2.35, 2.35, 2.38], "Mo": [2.99, 2.99, 3.13, 3.13, 3.2, 3.2]}, "guest_hirshfeld_moment_muB": 0.07, "guest_bader_charge_e": 1.36, "largest_move_of_a_sheet_atom_A": 0.69, "cell_moment_muB": {"r²SCAN+rVV10": 1.0, "HSE06+rVV10": 1.0, "rev-vdW-DF2": 1.0, "RPBE": 1.0}, "highest_filled_and_lowest_empty_level_from_the_upper_vacuum_eV": {"r²SCAN+rVV10": [-6.01, -5.74], "HSE06+rVV10": [-6.3, -5.69]}}, "structures": {"about": "Cartesian positions in Å, from r²SCAN+rVV10, of the guest and of 24 of the sheet's atoms about its way.", "cell": [[14.276, 8.242, 0.0], [-14.276, 8.242, 0.0], [0.0, 0.0, 17.0]], "empty": ["Mo 3.17 0.05 -0.02", "S 4.70 -0.86 1.54", "S -3.02 1.74 1.44", "S -3.20 1.85 -1.69", "S 1.18 -0.68 0.83", "Mo -1.60 2.76 -0.19", "S 0.07 1.60 -1.20", "S -1.56 4.50 1.46", "S -1.61 4.60 -1.66", "Mo 1.65 2.79 -0.08", "S 3.13 1.86 1.53", "S 3.20 1.80 -1.61", "S 1.57 4.56 1.51", "Mo -1.59 -2.82 -0.08", "S -0.04 -3.64 1.53", "S 0.04 -3.67 -1.61", "Mo 1.54 -2.77 -0.02", "S 3.09 -3.64 1.54", "S -3.16 -3.64 1.51", "S -3.14 -3.70 -1.62", "S -4.68 -0.89 1.46", "S -4.79 -0.90 -1.66", "Mo -3.19 0.00 -0.19", "S -1.35 -0.86 -1.20"], "landing_from_above": ["Ta -0.10 0.06 -0.20", "Mo 3.10 0.02 0.01", "S 4.68 -0.86 1.58", "S -2.95 1.70 1.44", "S -3.18 1.84 -1.68", "S 1.37 -0.79 1.48", "Mo -1.52 2.68 -0.19", "S 0.07 1.80 -1.77", "S -1.53 4.45 1.45", "S -1.60 4.57 -1.66", "Mo 1.54 2.72 -0.11", "S 3.09 1.85 1.51", "S 3.16 1.79 -1.59", "S 1.54 4.51 1.48", "Mo -1.58 -2.70 -0.11", "S -0.06 -3.60 1.51", "S 0.03 -3.63 -1.59", "Mo 1.53 -2.69 0.01", "S 3.08 -3.63 1.58", "S -3.13 -3.58 1.48", "S -3.14 -3.68 -1.64", "S -4.62 -0.90 1.45", "S -4.76 -0.90 -1.66", "Mo -3.08 -0.02 -0.19", "S -1.52 -0.96 -1.77"], "landing_from_below": ["Ta -0.10 0.06 -0.20", "Mo 3.10 0.02 0.01", "S 4.68 -0.86 1.58", "S -2.95 1.70 1.44", "S -3.18 1.84 -1.68", "S 1.37 -0.79 1.48", "Mo -1.52 2.68 -0.19", "S 0.07 1.80 -1.77", "S -1.53 4.45 1.45", "S -1.60 4.57 -1.66", "Mo 1.54 2.72 -0.11", "S 3.09 1.85 1.51", "S 3.16 1.79 -1.59", "S 1.54 4.51 1.48", "Mo -1.59 -2.70 -0.11", "S -0.06 -3.60 1.51", "S 0.03 -3.63 -1.59", "Mo 1.53 -2.69 0.01", "S 3.08 -3.63 1.58", "S -3.13 -3.58 1.48", "S -3.14 -3.68 -1.64", "S -4.62 -0.90 1.45", "S -4.76 -0.90 -1.66", "Mo -3.08 -0.03 -0.19", "S -1.52 -0.96 -1.77"]}, "run_times": ["relaxation with r²SCAN+rVV10 in our DFT code (3 atoms): 6 s on 8 vCPUs (AMD EPYC).", "starting structures, relaxed by the learned potential PET-MAD-S 1.6 (77 atoms): 66 s on 4 vCPUs (AMD EPYC).", "r²SCAN+rVV10 relaxations in our DFT code, with searches for lower electronic states, 36 runs (77 to 78 atoms): 94 to 1,659 s each on 16 vCPUs (AMD EPYC, AMD EPYC 9755).", "a search for resting places and paths, by the learned potential PET-MAD-S 1.6 (78 atoms): 949 s on 8 vCPUs (AMD EPYC).", "single points in our DFT code, with searches for lower electronic states, by r²SCAN+rVV10, rev-vdW-DF2, RPBE, 5 runs (1 to 78 atoms): 84 to 1,014 s each on 16 vCPUs (AMD EPYC, AMD EPYC 9755).", "HSE06+rVV10 single point in our DFT code, started from r²SCAN+rVV10's, with searches for lower electronic states, 3 runs (1 to 78 atoms): 16 to 110 s each on one H200.", "HSE06+rVV10 single point in our DFT code, started from r²SCAN+rVV10's, with searches for lower electronic states (78 atoms): 51 s on one H100.", "r²SCAN+rVV10 relaxation of the solid metal in our DFT code (1 atoms): 20 s on 8 vCPUs (AMD EPYC)."]}